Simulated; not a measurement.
{"formula": "Pd3P2S8", "space_group": "P-3m1", "property": "Bader charges", "method": {"name": "r²SCAN+rVV10, with Bader's analysis of the density", "program": "our DFT code", "known_error": "In our tests on over 100 crystals, our DFT code's and VASP's mean charges of an element differed by 0.01 e in the median, and by about 0.3 e at most, in perchlorates, where our DFT code's match a calculation with all the electrons."}, "notes": ["Sites are numbered by element in the order of the structure's list, and are given only where an element's atoms differ by 0.05 e or more.", "A Bader charge is not an oxidation state: in a salt it's usually smaller, and in an alloy it also counts how the atoms share the space.", "Our own script averages the atoms' charges, and gives any maximum of the density on a bond between two like atoms of a non-metal or metalloid to those atoms.", "The remaining notes are on the crystal's structure and ground state.", "The gap in r²SCAN+rVV10 is typically 20 to 30% too narrow, by our tests."], "structure": {"cell": {"a": 6.882, "c": 7.242}, "sites": [["Pd", "3e", 0.5, 0, 0], ["P", "2d", "1/3", "2/3", 0.3333], ["S", "2d", "1/3", "2/3", 0.5972], ["S", "6i", 0.1794, 0.8206, 0.1872]], "relaxed_in": "r²SCAN+rVV10", "starting_structure": "a measured one from the Crystallography Open Database"}, "values": {"mean_charges_e": {"Pd": 0.39, "P": 1.68, "S": -0.57}, "charges_of_unlike_sites_e": {"S1": -0.94, "S2": -0.44}, "mean_basin_volumes_Å3": {"Pd": 18.0, "P": 10.3, "S": 26.7}}, "ground_state": {"method": "r²SCAN+rVV10", "program": "our DFT code", "energy_above_hull_meV_per_atom": 0, "magnetic_order": "none"}, "notes_on_the_results": {"notes": ["The basins leave out 3% of the cell, where the density is under 0.001 electrons per bohr³."]}, "run_times": {"this_property": ["Our DFT code, r²SCAN+rVV10 single point with Bader charges (13 atoms, 144 k-points): 12 s on 4 vCPUs (AMD EPYC)."]}}